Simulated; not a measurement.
{"formula": "Na2TbDyTe4", "space_group": "P2/m", "property": "refractive index and optical absorption", "method": {"name": "r²SCAN+rVV10 by independent particles, moved to HSE06's gap, without excitons, local fields, phonons or spin–orbit coupling", "program": "our DFT code", "known_error": "We have no test with 4f electrons held in the core, and in our tests on 54 other crystals with direct gaps over 1.2 eV, it missed the refractive index measured below the gap by 3% on average."}, "notes": ["If p, d or f levels of Te form a band edge, spin–orbit coupling mixes them, which can brighten a weak or forbidden transition, though not one that parity forbids, and can shrink the spread between polarisations. The 4f electrons of Tb and Dy are held in the core, so every transition from or to them is missing, and the real crystal can absorb light below these onsets.", "The onsets share the error of HSE06's gap. In our tests on six semiconductors with 4f electrons in the core, HSE06's gap was narrower than the measured one, mostly an edge of absorption, by 0.35 eV on average and by up to 0.6.", "The remaining notes are on the crystal's structure and ground state.", "Tb and Dy are calculated as trivalent, with their 4f electrons held in the core, so those moments and levels are left out. Their PAW files are pslibrary's, regenerated with an added f projector that was set by agreement with VASP.", "The gap in r²SCAN+rVV10 is typically 20 to 30% too narrow, by our tests.", "With spin–orbit coupling a gap in r²SCAN+rVV10 is usually too narrow, so it needn't be nearer the real one than the gap without.", "The ground state's values with spin–orbit coupling are our DFT code's without it, plus the changes that VASP finds in r²SCAN, since our DFT code can't add it with our PAW files that hold 4f electrons in the core."], "caution": "Some of these results are doubtful; see the notes after them.", "values": {"refractive_index_at_long_wavelengths": 2.63, "electronic_permittivity": 6.92, "refractive_index_at_589_nm": 2.98, "refractive_index_at_589_nm_by_polarisation": {"perpendicular to the ab plane": 2.75, "along b": 3.08, "along a": 3.08}, "birefringence_at_long_wavelengths": 0.177, "birefringence_at_589_nm": 0.327, "abbe_number": null, "onset_of_direct_absorption_at_1_per_μm_eV": 2.83, "onset_above_band_gap_eV": 1.07, "onset_of_direct_absorption_at_10_per_μm_eV": 2.9, "direct_absorption_at_589_nm_per_μm": 0, "efficiency_of_an_ideal_solar_cell_0.5_μm_thick_by_direct_absorption_percent": 3.9}, "structure": {"cell": {"a": 7.606, "b": 4.398, "c": 7.844, "beta": 108.83}, "sites": [["Na", "1a", 0, 0, 0], ["Na", "1e", 0.5, 0.5, 0], ["Tb", "1f", 0, 0.5, 0.5], ["Dy", "1g", 0.5, 0, 0.5], ["Te", "2m", 0.246, 0, 0.7361], ["Te", "2n", 0.2561, 0.5, 0.2645]], "relaxed_in": "r²SCAN+rVV10", "starting_structure": "a calculated one from the Alexandria database"}, "ground_state": {"method": "r²SCAN+rVV10", "program": "our DFT code", "energy_above_hull_meV_per_atom": 0, "magnetic_order_without_4f_moments": "none"}, "notes_on_the_results": {"notes": ["Every transition is moved up by 0.34 eV, which makes the least direct gap 1.76 eV, as in HSE06. That is also its band gap, to within 0.02 eV.", "The transition across r²SCAN+rVV10's least direct gap, at Γ, is forbidden or nearly so: its Kane energy 2|p|²/m is under 0.01 eV. The first transition at that point whose mean Kane energy is 1 eV or more lies 1.10 eV higher.", "Direct absorption that is under 1 per μm, but can still matter in a thick piece, begins at the least direct gap of 1.76 eV.", "Some polarisation reaches 1 per μm at 2.82 eV, and at 2.93 eV all of them do, a spread of 0.11 eV. The first polarisation lies along b and the last perpendicular to the ab plane, 90° apart.", "Up to 9 eV, the mean ε₂, smoothed by 0.1 eV, has peaks of 16 at 3.1 eV and 11 at 5.3 eV.", "The mean index rises by 0.4419 from 656 to 486 nm, for an Abbe number of 4.5, which doesn't count, since the crystal absorbs at or near those wavelengths.", "Sunlight (AM1.5G) offers 20.9 mA/cm² above the band gap of 1.75 eV, of which a film 500 nm thick on a mirror, with no reflection at its front, absorbs 3.0. With only the radiative loss of a perfect absorber with that gap, a film's efficiency would be 3.9%.", "Spin–orbit coupling, which is left out, narrows the least direct gap by an estimated 0.30 eV, and may move the onsets by as much. A solar cell's efficiency could be far from this one.", "The remaining notes are on the crystal's structure and ground state.", "The ground state's band edges weren't searched for again with spin–orbit coupling, so its gap with that may be too wide."]}, "run_times": {"this_property": ["Our DFT code, HSE06 single point with band energies (8 atoms, 54 k-points, bands at 3 k-points): 2.7 min on 16 vCPUs (Intel Xeon).", "Our DFT code, r²SCAN+rVV10 single point with independent-particle optics (8 atoms, 80 k-points, 106 bands, k·p interpolation between the k-points): 2.0 min on 4 vCPUs (Intel Xeon).", "Our DFT code, r²SCAN+rVV10 single point with independent-particle optics (8 atoms, 80 k-points, 1 k-point for the optics, 24 empty bands): 52 s on 4 vCPUs (Intel Xeon).", "Together these used 55 vCPU-minutes."]}}